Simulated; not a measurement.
{"formula": "NaFeP2O8", "space_group": "P-1", "property": "electric field gradients and quadrupole couplings", "method": {"name": "r²SCAN+U (U = 2.5 eV on Fe)", "program": "dft", "known_error": "In our tests on 74 crystals, none a known magnet or with a U, 83 quadrupole couplings lay typically 10% from the measured ones, but small ones can be far off, and in four salts with nearly degenerate d orbitals Fe's Mössbauer splittings were mostly 1.6 to 3 times too large."}, "notes": ["The gradients are for atoms at rest. Vzz is the tensor's principal value of largest size. A coupling is the size of eQVzz/h, for the isotope's tabulated quadrupole moment Q (Stone, IAEA, INDC(NDS)-0833, 2021). A site's number counts its element's sites in the structure's order.", "The gradients are those of the magnetic state, whose order, uneven filling of the orbitals or slight distortion can give a site a gradient or an asymmetry that the structure's symmetry forbids. Where it makes a site's atoms differ, the largest is given. An NQR line leaves out the hyperfine field of that order, which would split it.", "The remaining notes are on the crystal's structure and ground state.", "In our tests on oxides, the gap in r²SCAN with a U missed measured ones by 0.5 eV on average, and was about as often too wide as too narrow.", "r²SCAN+U can choose the wrong magnetic order, or give one to a crystal that really has none."], "caution": "The crystal's structure or ground state is in some doubt; see the notes after the results.", "values": {"sites": {"Na": {"Vzz_1e21_V_per_m2": -1.24, "asymmetry": 0.76, "Vzz_axis": "at 26° to its shortest bond (to O)", "isotope": "23Na", "quadrupole_coupling_size_MHz": 3.12, "highest_NQR_line_MHz": 1.71}, "Fe": {"Vzz_1e21_V_per_m2": -2.04, "asymmetry": 0.2}, "P": {"Vzz_1e21_V_per_m2": 5.96, "asymmetry": 0.03}, "O1": {"Vzz_1e21_V_per_m2": 10.4, "asymmetry": 0.19, "isotope": "17O", "quadrupole_coupling_size_MHz": 6.45, "highest_NQR_line_MHz": 1.92}, "O2": {"Vzz_1e21_V_per_m2": 28.3, "asymmetry": 0.58, "isotope": "17O", "quadrupole_coupling_size_MHz": 17.5, "highest_NQR_line_MHz": 4.97}, "O3": {"Vzz_1e21_V_per_m2": 9.64, "asymmetry": 0.18, "isotope": "17O", "quadrupole_coupling_size_MHz": 5.97, "highest_NQR_line_MHz": 1.78}, "O4": {"Vzz_1e21_V_per_m2": 8.95, "asymmetry": 0.73, "isotope": "17O", "quadrupole_coupling_size_MHz": 5.54, "highest_NQR_line_MHz": 1.53}}}, "structure": {"cell": {"a": 4.955, "b": 5.173, "c": 6.457, "alpha": 90.28, "beta": 97.99, "gamma": 117.9}, "sites": [["Na", "1a", 0, 0, 0], ["Fe", "1b", 0, 0, 0.5], ["P", "2i", 0.3086, 0.6244, 0.2665], ["O", "2i", 0.1671, 0.7599, 0.3911], ["O", "2i", 0.1679, 0.6074, 0.0148], ["O", "2i", 0.23, 0.3115, 0.3114], ["O", "2i", 0.3527, 0.1801, 0.7457]], "relaxed_in": "r²SCAN+U (U = 2.5 eV on Fe)", "starting_structure": "a guess, made by putting other elements into a known structure and scaling its cell"}, "ground_state": {"method": "r²SCAN+U", "program": "dft", "energy_above_hull_meV_per_atom": 106, "magnetic_order": "antiferromagnetic"}, "notes_on_the_results": {"notes": ["The remaining notes are on the crystal's structure and ground state.", "The crystal's relaxation began in space group P-3 with 12 atoms in the primitive cell, and didn't keep that symmetry.", "The pattern of the opposed spins is in doubt, since the order that was lowest in rougher runs seems to lack a change of structure by which the ground state gained."]}, "run_times": {"this_property": ["r²SCAN+U single point with electric field gradients (24 atoms, 140 k-points, spin-polarised): 33 s on 16 vCPUs (Intel Xeon)."]}}